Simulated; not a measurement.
{"formula": "BaNiRuAs2", "space_group": "I-4m2", "property": "magnetic ordering temperature, exchange couplings and magnons", "method": {"name": "r²SCAN linear response, with a classical Monte Carlo", "program": "The DFT code and UppASD 6.0.2"}, "notes": ["The spins are turned slightly, with all the electrons free to relax, and the energy is mapped on E = −Σ J e·e over pairs of unit vectors, so a positive J favours parallel spins.", "The Curie–Weiss temperature is much rougher than an ordering temperature, and can have the wrong sign where couplings compete.", "A coupling's neighbours are the number of such pairs that an atom of its first site has, on average."], "caution": "Some of these results are doubtful; see the notes after them.", "structure": {"cell": {"a": 3.992, "c": 12.989}, "sites": [["Ba", "2a", 0, 0, 0], ["Ni", "2c", 0, 0.5, 0.25], ["Ru", "2d", 0, 0.5, 0.75], ["As", "4e", 0, 0, 0.3516]], "relaxed_in": "r²SCAN", "starting_structure": "a calculated one, made by putting other elements into a structure from the Materials Project or the Crystallography Open Database and relaxing it with the learned potential PET-OMat"}, "values": {"curie_temperature_K": 73, "mean_field_temperature_K": 93, "curie_weiss_temperature_K": 93, "model_keeps_the_order": true, "magnon_bandwidth_meV": 131, "spin_wave_stiffness_meV_Å2": 391, "exchange_stiffness_pJ_per_m": 0.8, "mean_spins_with_what_they_induce_μB": {"Ni": 0.53}, "chief_couplings": [{"pair": "Ni–Ni", "distance_Å": 3.99, "neighbours": 4, "J_meV": 0.94}, {"pair": "Ni–Ni", "distance_Å": 5.65, "neighbours": 4, "J_meV": 3.56}, {"pair": "Ni–Ni", "distance_Å": 7.08, "neighbours": 8, "J_meV": 0.05}, {"pair": "Ni–Ni", "distance_Å": 7.98, "neighbours": 4, "J_meV": 0.17}, {"pair": "Ni–Ni", "distance_Å": 8.93, "neighbours": 8, "J_meV": 0.09}, {"pair": "Ni–Ni", "distance_Å": 11.29, "neighbours": 4, "J_meV": 0.89}]}, "ground_state": {"method": "r²SCAN", "program": "dft", "energy_above_hull_meV_per_atom": 38, "magnetic_order": "ferromagnetic", "kind_of_order_is_decided_in_this_method": false}, "notes_on_the_results": {"notes": ["No d or f shell in it has a moment of over 0.25 μB, so the model takes the atoms with the largest moments for its spins. Such moments needn't act as rigid spins, so its temperatures may be far off.", "In this calculation it is a metal. The moment on Ru (0.21 μB) counts as induced, and not as a spin. Induced moments are by Hirshfeld's partitioning.", "All of one atom's couplings add up to: Ni +24.1 meV. The model fades them out between 12 and 24 Å, and each sum is of the faded ones, though the chief couplings are given whole.", "In the model this order is stable against every small turn, so no spiral, canting or other order lies lower.", "Moments this small change their size as they turn, which the model leaves out, so the temperatures may be wrong by a factor of two or more.", "The magnons are from linear spin-wave theory without anisotropy. Their stiffness is the geometric mean of three principal values that run from 48 to 1100 meV Å². The higher magnons would be broadened by the electrons' spin flips. The model holds these small moments at a fixed size, so its magnons may be far off.", "The response is on a k-mesh of 1,125 points, with a smearing of 0.1 eV.", "A metal's distant couplings converge slowly. In our test on 142 metals of up to 16 atoms, by the force theorem, a k-mesh 1.5 times as fine, with the couplings faded out by 36 Å, changed the mean-field temperature by a median 1%. It changed those stiffnesses and magnon speeds that we would give as values by a median 3%, and one in ten by over 14%, and it reversed the order's stability against small turns in 9 of the metals.", "The remaining notes are on the crystal's structure and ground state.", "The magnetic order is undecided, since the lowest states are too close to rank with confidence. DFT often gives a metal weak moments that the real one lacks, so this one's may not be real."]}, "run_times": {"this_property": ["r²SCAN single point (5 atoms, 147 k-points, spin-polarised, light settings): 7 s on 4 vCPUs (AMD EPYC).", "r²SCAN single point with exchange couplings (5 atoms, 1,125 k-points, spin-polarised): 8.1 min on 8 vCPUs (Intel Xeon).", "UppASD, classical Heisenberg Monte Carlo temperature scan with the model's ground state and spin waves (1 spin and 281 couplings per cell, supercells of some thousands of spins): 4.8 min on 2 vCPUs (AMD EPYC).", "Together these used 75 vCPU-minutes."]}}